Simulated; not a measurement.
{"subject": "Diffusion of one Mo adatom on one layer of pseudomorphic Pt on W(110)", "series": ["Adatoms on one layer of pseudomorphic Pt on W(110), in which the adatom changes", "Mo adatoms on W(110), with a pseudomorphic cap beneath them, in which the cap changes"], "substrate": "The cell has Pt₁₆W₄₈ and one adatom, in 10.95 × 10.95 Å at 109°, and is 22.2 Å high. It was cut from the bcc crystal (a = 3.162 Å in r²SCAN+rVV10), with close-packed rows along x, and its lowest 32 atoms are held. The added element's arrangement is a chosen model, begun on the sites that continue the metal's own stacking, and wasn't compared with others, such as mixed, clustered or misfitted ones. The clean slab was relaxed in each semilocal method, also from one random shake, after which it distorted by up to 0.52 Å in r²SCAN+rVV10 (which lowers the cell by 2.06 eV). Each method keeps its own lowest structure, and the others' began from r²SCAN+rVV10's. No other reconstruction was tried, whatever the real face does.", "method": {"r²SCAN+rVV10": "Plane-wave PAW in the DFT code, with a cutoff of 570 eV (the middle of a smooth one), 3 × 3 k-points centred on Γ, Gaussian smearing of 0.15 eV extrapolated to zero, and a dipole correction. Spin is collinear, with a free moment. Each site and saddle is converged to 0.03 eV/Å on DFT's own forces, and each saddle's DFT curvature along its path is negative or nearly zero, unless a doubt says otherwise. Forces had an SCF tolerance of 1e-6 eV an atom, which is looser than the default. Each energy had the default, and the program's search for lower electronic states.", "PBEsol": "Converged in the same way at its own lattice constant (-0.2%), with a cutoff of 420 eV. r²SCAN+rVV10's points didn't give its barriers, so it had a search of its own, from those paths.", "RPBE": "Converged in the same way at its own lattice constant (+1.1%), with a cutoff of 420 eV. Its points began at r²SCAN+rVV10's, and it had no search of its own for other sites or paths.", "search": "The learned potential PET-MAD-S v1.6.0 and then PET-OMat-S v1.0.0, corrected to this case's 29 r²SCAN+rVV10 points, proposed the structures. From 9 unlike places it found 1 site and traced 2 paths between sites, and 2 exchanges with one surface atom, of which DFT followed the lowest if it came within about 0.6 eV of the hops. Every energy here is DFT's, but which sites a saddle joins, and the stability of each point in other directions, rest on that corrected potential.", "left_out": "The energies have no zero-point or thermal part, and no spin–orbit coupling. The cell is neutral, and the surface has no defects but those named."}, "known_errors": ["No measurement on a strained, capped, alloyed or partly covered metal was compared. Against 87 measured barriers on flat faces, mostly of metals, r²SCAN+rVV10's median error is 26% (0.08 eV), more often too high than too low, which misses our mark of 20%. Between cases that share an adatom or a substrate and differ by over 0.1 eV, it has the right order in 169 of 186 pairs, with a mean error of 47% of the mean difference. The measurements have errors too, and those of different laboratories sometimes differ severalfold. On the 67 that all three have, the median errors are 25% in r²SCAN+rVV10, 26% in PBEsol and 19% in RPBE.", "Against 26 measured adsorption energies of metal atoms, nearly all on metals, r²SCAN+rVV10's median error is 26% (0.53 eV; always guessing the measured median gives 15%), and it binds too strongly in 21. That misses our mark of 10%.", "A harder search from other starts, begun on another potential, was made for 24 random cases of this sort. It changed none of 31 barriers by over 0.03 eV, and 2 more had a value in only one of the searches. Rearranged structures are only met by chance, and it met one over 0.1 eV below the usual search's lowest in 1 of those cases. In one its lowest site was 1.6 eV (20%) higher.", "In 15 random cases on flat metals, two more layers with a finer k-mesh and more vacuum changed barriers by a mean of 0.01 eV (2% of their mean size) and at most 0.03 eV, and adsorption energies by a mean of 0.04 eV (1% or less of their mean size) and at most 0.14 eV. In 1 case the larger cell gave no barrier. In one more the two cells' lowest sites were unlike structures, 2.8 eV apart.", "In 11 random cases on flat metals, a wider cell changed barriers by a mean of 0.01 eV (3% of their mean size) and at most 0.07 eV, and adsorption energies by a mean of 0.04 eV (1% of their mean size) and at most 0.11 eV. In one more the two cells' lowest sites were unlike structures, 1.1 eV apart."], "meanings": "An adsorption energy is from the clean slab and the free atom, and is negative where the atom binds. A barrier for hopping is the highest saddle on the lowest route that was found from the adatom's lowest site to a copy of it, less that site's energy. A structure counts as rearranged, and not as a site, if an atom of the slab has left its place, or if the adatom lies over 2 Å below where it would touch the slab from above (by covalent radii). In an exchange the adatom takes a surface atom's place, and that atom becomes the adatom. Its barrier also counts from the lowest site.", "doubts": ["Some of these results are doubtful; see the notes after them."], "energies_eV": {"barrier for hopping, in the easiest direction": {"r²SCAN+rVV10": 0.495, "PBEsol": 1.038, "RPBE": 0.621}, "barrier for exchange with a surface atom": {"r²SCAN+rVV10": 0.93, "PBEsol": 0.601, "RPBE": 0.788}, "adsorption energy": {"r²SCAN+rVV10": -3.335, "PBEsol": -4.4, "RPBE": -2.984}, "energy after an exchange, from the adatom's lowest site": {"r²SCAN+rVV10": -1.339}}, "agreement_between_methods": ["The barrier for hopping spans 0.543 eV among these 3 methods, or 76% of their mean size.", "The adsorption energy spans 1.416 eV among these 3 methods, or 40% of their mean size.", "Of the easiest hop and exchange, the easiest hop is lower in r²SCAN+rVV10 and RPBE, while exchange is lower in PBEsol.", "They agree on the sign of each energy that more than one of them gives."], "rates_per_second": {"about": "At 25, 100, 250 and 400 °C, for crossing one copy of that saddle from the site that its barrier counts from, by transition-state theory with no tunnelling or recrossing. Every method takes r²SCAN+rVV10's prefactors, which treat the adatom alone, on a held slab, as a quantum harmonic oscillator. The prefactors haven't been checked against measurements, and an error of 0.1 eV in a barrier changes a rate 49-fold at 25 °C and 5.6-fold at 400 °C.", "hopping, in the easiest direction": {"prefactor": "5.1e12, 5.1e12, 5.1e12, 5.0e12 (from vibrations of 3.0, 4.1 and 4.7 THz at the site, and 2.7 and 4.3 THz across the saddle)", "r²SCAN+rVV10": "2.2e4, 1.1e6, 8.6e7, 9.9e8", "PBEsol": "1.5e-5, 4.9e-2, 5.1e2, 8.5e4", "RPBE": "1.6e2, 2.1e4, 5.3e6, 1.1e8", "fastest_over_slowest": "1.5e9, 2.2e7, 1.7e5, 1.2e4"}, "exchange with a surface atom": {"prefactor": "5.1e12, 5.1e12, 5.1e12, 5.0e12 (assumed to be that for hopping in the easiest direction, so these rates may be tenfold off or more)", "r²SCAN+rVV10": "9.8e-4, 1.4e0, 5.6e3, 5.5e5", "PBEsol": "3.6e2, 3.9e4, 8.2e6, 1.6e8", "RPBE": "2.5e-1, 1.2e2, 1.3e5, 6.4e6", "fastest_over_slowest": "3.6e5, 2.8e4, 1.5e3, 2.9e2"}}, "routes_in_r²SCAN+rVV10": {"barrier for hopping, in the easiest direction": "Routes of this height span the whole plane. On the corrected potential one of them has 1 move, of 2.7 Å, and advances by (2.7, 0.0) Å.", "barrier for exchange with a surface atom": "On the corrected potential the Pt atom that is pushed out ends 3.0 Å from where the adatom was, along [001]."}, "sites_and_saddles_in_r²SCAN+rVV10": {"lowest site": {"place": "a long bridge (the lattice's own site)", "nearest_neighbours_A": "2 Pt at 2.47, 1 Pt at 2.55, 1 Pt at 2.76", "height_over_the_clean_slab's_outermost_atom_A": 1.69, "most_displaced_atom_of_the_slab": "Pt, by 0.30 Å", "adatom's_Bader_charge_e": 0.8, "adatom's_Hirshfeld_moment_muB": 2.05, "cell's_moment_muB": 1.64, "change_in_the_work_function_eV": -0.36, "atoms_around_the_adatom_A": "Mo 0.00 0.00 0.00; Pt 1.24 1.41 -1.60; Pt -0.92 -1.64 -1.60; Pt -1.64 1.16 -1.57; Pt 1.82 -1.29 -1.63; W -0.28 0.20 -3.72"}, "saddle of the hop": {"energy_over_the_lowest_site_eV": 0.495, "place": "a short bridge", "nearest_neighbours_A": "1 Pt at 2.58, 1 Pt at 2.59", "height_over_the_clean_slab's_outermost_atom_A": 2.19, "most_displaced_atom_of_the_slab": "Pt, by 0.08 Å", "adatom's_Bader_charge_e": 0.59, "adatom's_Hirshfeld_moment_muB": 3.87, "cell's_moment_muB": 3.13, "change_in_the_work_function_eV": -0.62, "adatom's_rough_share_of_the_motion_along_the_path": 0.96, "atoms_around_the_adatom_A": "Mo 0.00 0.00 0.00; Pt -0.41 1.32 -2.18; Pt 0.59 -1.28 -2.17; Pt -2.11 -1.25 -2.14; Pt 2.34 1.28 -2.17; Pt -3.13 1.28 -2.18; Pt 3.34 -1.27 -2.17"}, "saddle of the exchange": {"energy_over_the_lowest_site_eV": 0.93, "nearest_neighbours_A": "1 Pt at 2.28, 1 Pt at 2.45, 2 Pt at 2.51", "height_over_the_clean_slab's_outermost_atom_A": 1.02, "most_displaced_atom_of_the_slab": "Pt, by 1.45 Å, with its neighbours 1 Mo at 2.28, 1 Pt at 2.54, 1 Pt at 2.57 Å", "adatom's_Bader_charge_e": 0.94, "adatom's_Hirshfeld_moment_muB": 0.84, "cell's_moment_muB": 0.74, "change_in_the_work_function_eV": 0.08, "adatom's_rough_share_of_the_motion_along_the_path": 0.44, "atoms_around_the_adatom_A": "Mo 0.00 0.00 0.00; Pt -1.30 -1.87 -0.06; Pt -1.48 1.68 -0.99; Pt 2.10 -0.90 -1.04; Pt 1.48 1.80 -0.94; W -0.09 0.52 -3.00; W 0.75 -2.01 -3.07; Pt -3.52 -1.09 -1.01; Pt 0.22 -3.69 -1.03; W -1.93 -2.00 -3.01; W 2.63 0.62 -3.12"}, "end of the exchange": {"energy_over_the_lowest_site_eV": -1.339, "nearest_neighbours_A": "1 Pt at 2.46, 1 Pt at 2.62, 1 W at 2.64, 1 Pt at 2.65, 1 Pt at 2.72, 1 W at 2.73, 1 Pt at 2.78, 1 Pt at 2.83, 1 W at 2.87", "height_over_the_clean_slab's_outermost_atom_A": 0.08, "most_displaced_atom_of_the_slab": "Pt, by 2.31 Å, with its neighbours 1 Mo at 2.46, 1 Pt at 2.64, 1 Pt at 2.74 Å", "place": "in the place of the atom that it pushed out", "adatom's_Bader_charge_e": 0.87, "adatom's_Hirshfeld_moment_muB": 0.0, "change_in_the_work_function_eV": -0.03, "atoms_around_the_adatom_A": "Mo 0.00 0.00 0.00; Pt -1.07 -1.34 1.77; Pt 2.60 -0.30 -0.01; W 0.25 1.39 -2.22; Pt -1.18 2.37 -0.05; Pt 1.57 2.22 -0.03; W 1.17 -1.18 -2.17; Pt 0.63 -2.71 -0.07; Pt -2.82 -0.23 -0.02; W -1.50 -1.19 -2.14; W -2.48 1.35 -2.15; Pt -2.11 -2.88 -0.12; W 2.98 1.34 -2.14"}}, "in_the_other_searches": {"PBEsol": {"lowest site": {"place": "a long bridge (the lattice's own site)", "nearest_neighbours_A": "2 Pt at 2.40, 1 Pt at 2.51, 1 Pt at 2.66", "size_of_the_adatom's_moment_muB": 0.0}, "saddle of the easiest hop": {"place": "a short bridge", "nearest_neighbours_A": "1 Pt at 2.46, 1 Pt at 2.47", "size_of_the_adatom's_moment_muB": 2.76}}}, "clean_surface": {"work_function_eV": {"r²SCAN+rVV10": 4.88, "PBEsol": 4.96, "RPBE": 4.65}, "top_layer's_d_band_centre_from_the_Fermi_level_eV": {"r²SCAN+rVV10": {"Pt": -2.97}}}, "free_atom": {"moment_muB": {"r²SCAN+rVV10": 6.0, "PBEsol": 6.0, "RPBE": 6.0}}, "notes_on_the_results": {"doubts": ["The separate search in PBEsol gave a lower barrier for exchange with a surface atom. Its saddle isn't quite r²SCAN+rVV10's, so the difference may be a missed path's, and not the functional's.", "The methods give the adatom unlike spins at its lowest site, with 2.0 μB in r²SCAN+rVV10, 0.0 μB in PBEsol and 1.1 μB in RPBE."]}, "run_times": ["r²SCAN+rVV10 relaxation of a bulk metal in the DFT code (1 atoms): 9 s on 8 vCPUs (AMD EPYC).", "r²SCAN+rVV10 relaxation of a clean slab (64 atoms): 609 s on 16 vCPUs (AMD EPYC).", "search for sites and paths on the learned potential PET-MAD-S v1.6.0 (65 atoms): 149 s on 8 vCPUs (AMD EPYC).", "r²SCAN+rVV10 single points that steer the search in the DFT code, 7 runs (65 atoms): 125 to 655 s each on 16 vCPUs (AMD EPYC, Intel Xeon).", "search for sites and paths on the learned potential PET-OMat-S v1.0.0, corrected to the DFT points so far, 8 runs (65 atoms): 118 to 295 s each on 8 vCPUs (AMD EPYC, Intel Xeon).", "r²SCAN+rVV10 points that settle a minimum, and its search for lower states, in the DFT code, 3 runs (65 atoms): 453 to 1,204 s each on 16 vCPUs (AMD EPYC).", "r²SCAN+rVV10 points that settle a saddle, and its search for lower states, in the DFT code, 2 runs (65 atoms): 680 to 811 s each on 16 vCPUs (AMD EPYC).", "r²SCAN+rVV10 single point of a clean slab, with the search for lower states, in the DFT code (64 atoms): 712 s on 16 vCPUs (Intel Xeon).", "r²SCAN+rVV10 states of a free atom in the DFT code (1 atoms): 34 s on 8 vCPUs (AMD EPYC).", "r²SCAN+rVV10 single points for the adatom's vibrations in the DFT code, 2 runs (65 atoms): 2,051 to 2,112 s each on 16 vCPUs (AMD EPYC 9755, Intel Xeon).", "PBEsol relaxation of a bulk metal in the DFT code (1 atoms): 8 s on 8 vCPUs (AMD EPYC).", "PBEsol relaxation of a clean slab, 2 runs (64 atoms): 25 to 195 s each on 16 vCPUs (AMD EPYC).", "PBEsol single point of a clean slab, with the search for lower states, in the DFT code (64 atoms): 223 s on 16 vCPUs (AMD EPYC).", "PBEsol states of a free atom in the DFT code (1 atoms): 10 s on 8 vCPUs (AMD EPYC).", "PBEsol points that settle a minimum, and its search for lower states, in the DFT code, 3 runs (65 atoms): 352 to 1,485 s each on 16 vCPUs (AMD EPYC, Intel Xeon).", "PBEsol points that settle a saddle, and its search for lower states, in the DFT code, 3 runs (65 atoms): 300 to 556 s each on 16 vCPUs (AMD EPYC, Intel Xeon).", "PBEsol single points that steer the search in the DFT code, 4 runs (65 atoms): 82 to 298 s each on 16 vCPUs (AMD EPYC, Intel Xeon).", "RPBE relaxation of a bulk metal in the DFT code (1 atoms): 7 s on 8 vCPUs (AMD EPYC).", "RPBE relaxation of a clean slab, 2 runs (64 atoms): 23 to 197 s each on 16 vCPUs (AMD EPYC).", "RPBE single point of a clean slab, with the search for lower states, in the DFT code (64 atoms): 238 s on 16 vCPUs (AMD EPYC).", "RPBE states of a free atom in the DFT code (1 atoms): 9 s on 8 vCPUs (AMD EPYC).", "RPBE points that settle a minimum, and its search for lower states, in the DFT code (65 atoms): 347 s on 16 vCPUs (AMD EPYC).", "RPBE points that settle a saddle, and its search for lower states, in the DFT code, 2 runs (65 atoms): 1,239 to 1,301 s each on 16 vCPUs (Intel Xeon)."]}